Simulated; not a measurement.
{"formula": "C14H13F3O5", "space_group": "P-1", "property": "orbital make-up of the electronic states", "method": {"name": "r²SCAN+rVV10, with Löwdin's projections of the states", "program": "our DFT code", "known_error": "In our tests on 61 crystals, our DFT code and VASP agreed within 0.05 eV on a centre and 1 point on a share nine times in ten, but another choice of orbitals often changes a share by 10 to 60% of itself, and typically moves a centre by 0.1 eV, or by 0.3 for an early metal's d and 0.7 for a metal's p."}, "notes": ["Our DFT code projects the states on free atoms' orbitals, made orthogonal by Löwdin's method, and our own script averages over energy, so counts and shares are approximate.", "A shell's centre is the mean energy of the middle 80% of its filled states, over all its element's atoms, and its marks are the means around their 10% and 90% points. Its count includes its share of the bonds, so a formally empty shell has one too.", "Energies are from the valence-band top, and states are counted down to −12 eV. A shell may have gaps between its marks, so its centre is a mean and needn't be a level. Weight in a distant band can pull a mark far out, and the centre too.", "The shares of the highest filled and the lowest empty state are means over any states that are degenerate with them. Those within 0.3 eV can differ, since a flatter band nearby can outweigh that state.", "The rest of the states lies in shells that aren't named, such as most elements' outer s, or in no orbital, as between the atoms.", "The remaining notes are on the crystal's structure and ground state.", "In a crystal of molecules, the gap in r²SCAN+rVV10 was typically 35 to 45% narrower than by G₀W₀ in our tests."], "caution": "Some of these results are doubtful; see the notes after them.", "values": {"filled_shells": {"C 2p": {"electrons_per_atom": 2.6, "centre_eV": -5.49, "lower_mark_eV": -9.9, "upper_mark_eV": -1.4}, "H 1s": {"electrons_per_atom": 0.7, "centre_eV": -5.66, "lower_mark_eV": -10.0, "upper_mark_eV": -2.5}, "O 2p": {"electrons_per_atom": 4.5, "centre_eV": -4.47, "lower_mark_eV": -9.0, "upper_mark_eV": -1.4}, "F 2p": {"electrons_per_atom": 5.2, "centre_eV": -6.52, "lower_mark_eV": -10.1, "upper_mark_eV": -4.7}}, "shares_within_0.3_eV_of_the_valence_band_top_percent": {"C 2p": 78, "O 2p": 19, "H 1s": 2, "the rest": 1}, "shares_within_0.3_eV_of_the_conduction_band_bottom_percent": {"C 2p": 72, "O 2p": 16, "H 1s": 5, "the rest": 7}, "shares_of_the_highest_filled_state_percent": {"C 2p": 81, "O 2p": 16, "H 1s": 2, "the rest": 1}, "shares_of_the_lowest_empty_state_percent": {"C 2p": 75, "O 2p": 11, "H 1s": 6, "the rest": 7}}, "structure": {"cell": {"a": 6.355, "b": 10.023, "c": 10.83, "alpha": 68.38, "beta": 83.33, "gamma": 82.04}, "sites": [["C", "2i", 0.0358, 0.2156, 0.1752], ["C", "2i", 0.053, 0.9522, 0.2717], ["C", "2i", 0.0845, 0.4553, 0.1594], ["C", "2i", 0.1015, 0.5412, 0.76], ["C", "2i", 0.1087, 0.0802, 0.1474], ["C", "2i", 0.1374, 0.8129, 0.2505], ["C", "2i", 0.1482, 0.7803, 0.7423], ["C", "2i", 0.1559, 0.3331, 0.1281], ["C", "2i", 0.1906, 0.029, 0.7041], ["C", "2i", 0.219, 0.6594, 0.7092], ["C", "2i", 0.2681, 0.1414, 0.5709], ["C", "2i", 0.3683, 0.6003, 0.3324], ["C", "2i", 0.3644, 0.323, 0.0489], ["C", "2i", 0.3897, 0.1937, 0.0055], ["H", "2i", 0.0296, 0.0772, 0.0637], ["H", "2i", 0.1249, 0.9562, 0.3569], ["H", "2i", 0.1538, 0.4451, 0.7363], ["H", "2i", 0.1729, 0.549, 0.1201], ["H", "2i", 0.2552, 0.5196, 0.3634], ["H", "2i", 0.2877, 0.2103, 0.9253], ["H", "2i", 0.3605, 0.6618, 0.6425], ["H", "2i", 0.3755, 0.4221, 0.9616], ["H", "2i", 0.4283, 0.6185, 0.2298], ["H", "2i", 0.4358, 0.01, 0.8052], ["H", "2i", 0.4992, 0.5669, 0.397], ["H", "2i", 0.4457, 0.8324, 0.026], ["H", "2i", 0.495, 0.3151, 0.1099], ["O", "2i", 0.102, 0.7805, 0.1585], ["O", "2i", 0.2675, 0.7324, 0.3452], ["O", "2i", 0.2645, 0.8965, 0.6858], ["O", "2i", 0.2822, 0.0417, 0.8074], ["O", "2i", 0.3323, 0.0674, 0.1161], ["F", "2i", 0.1817, 0.135, 0.4665], ["F", "2i", 0.2165, 0.2765, 0.5718], ["F", "2i", 0.4797, 0.1219, 0.5514]], "relaxed_in": "r²SCAN+rVV10", "starting_structure": "a measured one from the Crystallography Open Database"}, "ground_state": {"method": "r²SCAN+rVV10", "program": "our DFT code", "energy_above_hull_meV_per_atom": 265, "magnetic_order": "none"}, "notes_on_the_results": {"notes": ["What a shell has below the lowest energy that is counted, as in the 2s bands of N, O and F, is left out, so its count can be short. That limit may run through a band here, so the marks and centres of H 1s and F 2p may depend on it.", "The remaining notes are on the crystal's structure and ground state.", "Its volume ends 7% smaller than in the measured structure from which it began. The calculation leaves out thermal and zero-point expansion."]}, "run_times": {"this_property": ["Our DFT code, r²SCAN+rVV10 single point with density of states (70 atoms, 36 k-points, 324-point k-mesh for the density of states): 4.0 min on 16 vCPUs (Intel Xeon)."]}}